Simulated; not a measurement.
{"formula": "Ce5Zr2O12", "space_group": "C2/m", "property": "orbital make-up of the electronic states", "method": {"name": "r²SCAN+U (U = 1 eV on Ce), with Löwdin's projections of the states", "program": "dft", "known_error": "We haven't tested it with a U on an f shell, and without a U another choice of orbitals often changes a share by 10 to 60% of itself, and typically moves a centre by 0.1 eV, or by 0.3 for an early metal's d and 0.7 for a metal's p."}, "notes": ["The DFT code projects the states on free atoms' orbitals, made orthogonal by Löwdin's method, and our own script averages over energy, so counts and shares are approximate.", "A shell's centre is the mean energy of the middle 80% of its filled states, over all its element's atoms, and its marks are the means around their 10% and 90% points. Its count includes its share of the bonds, so a formally empty shell has one too.", "What a shell has below the lowest energy that is counted, as in the 2s bands of N, O and F, is left out, so its count can be short.", "Energies are from the Fermi level, and states are counted down to −12 eV. A shell may have gaps between its marks, so its centre is a mean and needn't be a level. Weight in a distant band can pull a mark far out, and the centre too.", "The U lowers the filled states of the shell that it acts on and raises the empty ones, so these figures depend on its size.", "Densities of states are of both spins, and are converged to about 5%, except beside narrow peaks and in dips. Those at the Fermi level are averaged over about 0.1 eV, so beside a steep edge they take in its tail.", "Most metals' empty p shells aren't projected on, so their neighbours' counts and shares take in part of that weight.", "The d shell of Ce is wide enough to take in part of the neighbours' states, so its weight in the filled states and at the Fermi level can be too high.", "These states are calculated without spin–orbit coupling, which would split Ce 4f.", "The remaining notes are on the crystal's structure and ground state.", "r²SCAN+U can choose the wrong magnetic order, or give one to a crystal that really has none."], "caution": "The crystal's structure or ground state is in some doubt; see the notes after the results.", "structure": {"cell": {"a": 12.896, "b": 6.223, "c": 7.566, "beta": 106.95}, "sites": [["Ce", "2a", 0, 0, 0], ["Ce", "4i", 0.3036, 0, 0.1402], ["Ce", "4i", 0.3039, 0, 0.6641], ["Zr", "4h", 0, 0.2437, 0.5], ["O", "4i", 0.002, 0, 0.316], ["O", "4i", 0.4981, 0, 0.6865], ["O", "8j", 0.1557, 0.2487, 0.0726], ["O", "8j", 0.1675, 0.2718, 0.5882]], "relaxed_in": "r²SCAN+U (U = 1 eV on Ce)", "starting_structure": "a calculated one from the Alexandria database"}, "values": {"filled_shells": {"Ce 5d": {"electrons_per_atom": 1.2, "centre_eV": -4.45, "lower_mark_eV": -5.6, "upper_mark_eV": -3.3}, "Ce 4f": {"electrons_per_atom": 1.1, "centre_eV": -0.75, "lower_mark_eV": -3.7, "upper_mark_eV": 0.0}, "Zr 4d": {"electrons_per_atom": 1.8, "centre_eV": -5.33, "lower_mark_eV": -6.0, "upper_mark_eV": -4.0}, "O 2p": {"electrons_per_atom": 4.8, "centre_eV": -4.0, "lower_mark_eV": -5.5, "upper_mark_eV": -2.9}}, "states_at_the_fermi_level_per_eV_per_atom": 0.84, "mean_states_per_eV_per_atom_in_ranges_from_the_fermi_level": {"−1.5 to 0 eV": 0.14, "−0.3 to 0 eV": 0.7, "0 to 0.3 eV": 0.18, "0 to 1.5 eV": 0.16}, "shares_at_the_fermi_level_percent": {"Ce 4f": 96, "O 2p": 2, "Ce 5d": 1}, "states_at_the_fermi_level_per_eV_per_atom_of_its_element": {"Ce 5d": 0.02, "Ce 4f": 3.08, "Zr 4d": 0.011, "O 2p": 0.031}}, "ground_state": {"method": "r²SCAN+U", "program": "dft", "energy_above_hull_meV_per_atom": 37, "magnetic_order": "ferromagnetic", "kind_of_order_is_decided_in_this_method": false}, "notes_on_the_results": {"notes": ["Within 1.5 eV of the Fermi level the density of states, per eV and atom and averaged over about 0.1 eV, is highest (1.09) at −0.05 eV. It stays above half of that from −0.18 to +0.08 eV. Unaveraged, it is under 0.002, as in a gap or a very light band, from about −2.47 to −0.27 eV.", "The remaining notes are on the crystal's structure and ground state.", "The magnetic order is undecided, since the lowest states are too close to rank with confidence.", "The electrons with a U may settle in several states, and this is the lowest that a search found in this cell.", "The crystal comes out as a metal with its U, which suits insulators: a U favours moments, and an order of charges or orbitals that would open a gap can be missed."]}, "run_times": {"this_property": ["r²SCAN+U single point with density of states, with its SCF unconverged (19 atoms, 210 k-points, 1,188-point k-mesh for the density of states, spin-polarised): 9.6 min on 16 vCPUs (Intel Xeon).", "r²SCAN+U single point with density of states (19 atoms, 210 k-points, 1,188-point k-mesh for the density of states, spin-polarised): 10 min on 32 vCPUs (Intel Xeon).", "Together these used 8.2 vCPU-hours."]}}